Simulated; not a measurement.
{"formula": "Ba2CuO4", "space_group": "I4/mmm", "property": "relaxed structure and formation energy", "method": {"name": "r²SCAN", "program": "dft", "known_error": "On oxides and halides in our tests, it missed measured formation enthalpies by 0.07 eV per atom and volumes by 1% on average. Its competing phases and elements may have used any of our builds. Put on one zero, their energies agreed within 0.13 meV per atom in nine of ten, but about one magnetic run in fifty ended in another state."}, "notes": ["A learned potential took the relaxation's first steps, and DFT finished it. No distortion of lower symmetry was looked for, except any that an order of spins or orbitals brings, so the crystal may be unstable against one.", "The hull is built from a list of measured and predicted phases of these elements, in the same method. Most of those were relaxed by a learned potential and then loosely by DFT, which in a few left the potential's cell as it was.", "In our tests the cohesive energies of 22 transition metals missed by 0.4 eV per atom on average, and a compound carries its elements' errors in proportion.", "The states at the Fermi level are averaged over about 0.1 eV.", "A label such as O1 counts that element's sites, in the structure's order.", "The formation energy is relative to bcc Ba, fcc Cu and O₂ molecules."], "caution": "Some of these results are doubtful; see the notes after them.", "structure": {"cell": {"a": 4.007, "c": 12.924}, "sites": [["Ba", "4e", 0, 0, 0.3583], ["Cu", "2a", 0, 0, 0], ["O", "4c", 0, 0.5, 0], ["O", "4e", 0, 0, 0.1468]], "relaxed_in": "r²SCAN", "before_relaxation": {"source": "a calculated one from the Alexandria database", "space_group": "I4/mmm", "cell": {"a": 4.076, "c": 13.046}, "sites": [["Ba", "4e", 0, 0, 0.3591], ["Cu", "2a", 0, 0, 0], ["O", "4c", 0, 0.5, 0], ["O", "4e", 0, 0, 0.1485]]}}, "values": {"formation_energy_eV_per_atom": -1.933, "energy_above_hull_meV_per_atom": 64, "cohesive_energy_eV_per_atom": 4.69, "band_gap_eV": 0.0, "states_at_fermi_level_per_eV_per_atom": 0.34, "unenhanced_sommerfeld_coefficient_mJ_per_K2_per_mol_of_atoms": 0.79, "density_g_per_cm3": 6.44, "volume_Å3_per_atom": 14.82, "magnetic_order": "none", "dimensions_of_bonding": 3, "is_polar": false, "nearest_neighbours_Å": {"Cu–O": 1.9, "Ba–O": 2.71}, "neighbours": {"Ba": "9 O (4 at 2.71, 1 at 2.73 and 4 at 2.83 Å)", "Cu": "6 O (2 at 1.90 and 4 at 2.00 Å) [CuO₆ octahedron]", "O1": "2 Cu at 2.00 Å (180° apart) and 4 Ba at 2.71 Å", "O2": "1 Cu at 1.90 Å and 5 Ba (1 at 2.73 and 4 at 2.83 Å)"}, "shortest_distances_of_other_pairs_Å": {"Ba–Cu": 3.37, "Ba–Ba": 3.66}, "lowest_mixture_of_other_formulas": [{"formula": "Ba4Cu2O7", "space_group": "P2_1/c", "share_of_atoms": 0.619, "formation_energy_eV_per_atom": -2.115, "structure_is_by_analogy": true}, {"formula": "BaO2", "space_group": "I4/mmm", "share_of_atoms": 0.214, "formation_energy_eV_per_atom": -2.087, "structure_is_from": "the Materials Project"}, {"formula": "BaCu2O4", "space_group": "Cmmm", "share_of_atoms": 0.167, "formation_energy_eV_per_atom": -1.446, "structure_is_from": "our own calculations"}], "energy_above_that_mixture_meV_per_atom": 64}, "notes_on_the_results": {"notes": ["Through its 9 O, Ba shares faces with 5 Ba and 4 Cu, edges with 4 Ba, and corners with 8 Ba and 1 Cu. Through its 6 O, Cu shares faces with 8 Ba, and corners with 2 Ba and 4 Cu (Cu–O–Cu 180°).", "Learned potentials relaxed some other structures of this formula and put them higher, and DFT didn't calculate them. The nearest is in space group P4/mmm, and is estimated to lie about 90 meV per atom higher.", "The relaxed crystal is itself among the listed phases, one built by analogy.", "No lower state came from starting with parallel or opposed spins.", "By the formula's charges, there are holes on its Cu or its anions, which r²SCAN may spread too far. So the real crystal may have moments or a gap, as most other salts with such holes do in our calculations."]}, "run_times": {"relaxation_and_ground_state": ["The learned potential PET-MAD, first guess at the structure, which DFT may not use (7 atoms): 14 s on 4 vCPUs (AMD EPYC).", "r²SCAN single point, 12 runs: from 5 s (7 atoms, 200 k-points, light settings) to 18 s (14 atoms, 128 k-points, spin-polarised, light settings) on 4 vCPUs (AMD EPYC), summing to 1.9 min.", "r²SCAN single point, 2 runs (14 atoms, 144 k-points, spin-polarised, light settings): 9 to 10 s each on 16 vCPUs (AMD EPYC).", "r²SCAN relaxation (7 atoms, 400 k-points, 5 steps): 13 s on 4 vCPUs (AMD EPYC).", "r²SCAN single point with band energies (7 atoms, 400 k-points, bands at 184 k-points): 20 s on 4 vCPUs (AMD EPYC).", "Together these used 16 vCPU-minutes."]}}